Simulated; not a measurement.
{"formula": "NaSi3BO8", "space_group": "P-1", "property": "the thermal expansion, the Grüneisen parameter, and the volume and bulk modulus when warm", "method": {"name": "quasi-harmonic phonons, starting from the crystal as relaxed in r²SCAN", "program": "The DFT code; the learned potential PET-OMAD; the learned potential PET-MAD; the learned potential PET-OMat", "settings": {"functional": "PBEsol", "axes": false}, "run_in": "PBEsol", "by_quantity": ["bulk modulus: PBEsol, Reuss's bound at 300 K, on the crystal relaxed again in that", "Grüneisen parameter: PBEsol, quasi-harmonic to first order, at 300 K, on the crystal relaxed again in that", "heat capacity: PBEsol, quasi-harmonic to first order, at constant pressure, with the electrons' part, if any, at 300 K, on the crystal relaxed again in that", "linear thermal expansion: PBEsol, quasi-harmonic to first order, at 300 K, on the crystal relaxed again in that; a mean over directions", "mean linear thermal expansion: PBEsol, quasi-harmonic to first order, on the crystal relaxed again in that; a mean over directions"], "in_general": "Phonons at a few wavevectors are calculated with the crystal pulled and pushed, after relaxing it in the chosen functional. Grüneisen's relation gives the expansion, at the volume of 0 K. Further anharmonicity and magnetic disorder are left out. For 50 simple crystals at 300 K, PBEsol and r²SCAN were typically 5–10% off measurement, and one time in ten a quarter off (Adachi, 2009; Corruccini and Gniewek, 1961; others). The DFT code gives the forces and stresses. Our own scripts take the compliance and the phonons by finite differences, and sum over the modes. Learned potentials, on structures that they relaxed, usually guide the choice of wavevectors and swelling.", "caveats": ["Learned potentials only chose its wavevectors and screened its stability.", "This first-order formula was chosen here over the full quasi-harmonic one because it matched measured expansions better, and this crystal may have been among those compared."]}, "caution": "Some of these results are doubtful; see the notes after them.", "values": {"mean_linear_thermal_expansion_at_300_K_by_PBEsol_in_10⁻⁶/K": 8.2, "mean_linear_thermal_expansion_from_300_to_1000_K_by_PBEsol_in_10⁻⁶/K": 10.0, "mean_Grüneisen_parameter_at_300_K_by_PBEsol": 0.68, "thermal_pressure_coefficient_at_300_K_by_PBEsol_in_MPa/K": 1.5, "Reuss_bulk_modulus_at_300_K_by_PBEsol_in_GPa": "59.6 (and 63.7 at 0 K without vibrations)", "heat_capacity_at_constant_pressure_at_300_K_by_PBEsol_in_J/(K·mol_of_atoms)": 15.3, "volume_at_300_K_with_vibrations_by_PBEsol_in_Å³_per_atom": "11.63 (and 11.47 without them)", "mean_linear_thermal_expansion_at_300_K_in_the_full_quasi-harmonic_approximation_by_PBEsol_in_10⁻⁶/K": 8.6, "share_of_the_positive_part_of_the_expansion_at_300_K_that_modes_with_a_negative_Grüneisen_parameter_cancel_by_PBEsol_in_%": 4}, "structure": {"cell": {"a": 6.818, "b": 7.194, "c": 7.441, "alpha": 115.37, "beta": 100.68, "gamma": 107.03}, "sites": [["Na", "2i", 0.1322, 0.2629, 0.2483], ["Si", "2i", 0.2096, 0.8161, 0.1964], ["Si", "2i", 0.3192, 0.8028, 0.6009], ["Si", "2i", 0.3541, 0.5471, 0.8192], ["B", "2i", 0.2216, 0.173, 0.8523], ["O", "2i", 0.0035, 0.143, 0.8722], ["O", "2i", 0.2035, 0.7085, 0.3491], ["O", "2i", 0.2119, 0.9427, 0.7492], ["O", "2i", 0.2349, 0.6506, 0.982], ["O", "2i", 0.2721, 0.2801, 0.7303], ["O", "2i", 0.2748, 0.571, 0.6101], ["O", "2i", 0.3827, 0.3103, 0.0735], ["O", "2i", 0.4181, 0.0619, 0.3256]], "relaxed_in": "r²SCAN", "starting_structure": "a measured one from the Crystallography Open Database"}, "notes_on_the_results": {"notes": ["Thermal expansion, quasi-harmonic to first order, in the DFT code with PBEsol, after relaxing the crystal again in that method, to 11.47 Å³ per atom. The phonons are frozen waves at one special wavevector, in a supercell of 52 atoms, with the crystal pulled and pushed by up to 0.8%. The wavevectors were chosen by the learned potentials PET-OMAD and PET-MAD, which give 8.3 and 6.8 × 10⁻⁶/K for the mean coefficient, on structures that the potentials relaxed and DFT didn't. In our tests on smaller cells such a set typically missed a denser one's mean coefficient by 1%, and one time in ten by 4%.", "At 300 K the mean linear coefficient is 8.2 × 10⁻⁶/K. The mean coefficient is 4.3 at 100 K, 6.9 at 200 K, 9.1 at 400 K, 9.7 at 500 K, 10.3 at 700 K, 10.8 at 1000 K and 11.0 at 1300 K, and averages 10.0 from 300 to 1000 K. The modes and the stiffness are kept as at 0 K, so a real crystal's coefficient usually rises further when hot.", "At 300 K the coefficient is the mean Grüneisen parameter, 0.68, times the heat capacity, 2.19 J/(K cm³), over three times the bulk modulus, 60.9 GPa by Reuss's bound, all at the volume that zero-point motion gives at 0 K. The first two multiply to the thermal pressure coefficient, by which the pressure rises at fixed volume: 1.50 MPa/K. The full quasi-harmonic approximation, which lets the crystal soften as it swells and here, as a simplification, takes each frequency as a straight line in the strain, gives 8.6 × 10⁻⁶/K, and in insulators tends to overshoot.", "The lowest third of the modes, at 176 cm⁻¹ on average and with 59% of their kinetic energy on O, have a Grüneisen parameter of 1.04, and add 6.4 × 10⁻⁶/K to the mean coefficient. For the middle third (458 cm⁻¹, 72% on O) those are 0.28 and 1.2, and for the highest (972 cm⁻¹, 53% on O) 0.42 and 0.6. In our test, a finer set of wavevectors typically moved such a parameter by under 0.1, but by up to 0.4, and a frequency by up to 6%. Modes with a negative Grüneisen parameter cancel 4% of what the rest adds.", "Zero-point motion changes the static crystal's volume by +0.98%, and warming to 300 K by a further +0.45%, which makes 11.63 Å³ per atom. That takes the bulk modulus from the static crystal's 63.7 GPa to 59.6. The heat capacity at 300 K is 15.3 J/(K·mol of atoms) at constant volume, and 15.3 at constant pressure.", "The calculated modes' frequencies follow, in cm⁻¹ at the volume of 0 K, with each one's Grüneisen parameter under an even pressure in brackets. At q = (1/2, 1/2, 0): 64 (0.19), 78 (1.04), 89 (−1.41), 95 (0.85), 96 (0.83), 107 (1.29), 112 (1.89), 133 (0.95), 138 (0.71), 145 (0.67), 148 (0.62), 155 (0.89), 169 (3.80), 177 (2.55), 181 (4.54), 183 (1.04), 206 (1.19), 216 (0.34), 217 (2.10), 240 (0.47), 247 (0.27), 253 (0.30), 262 (0.04), 283 (0.54), 290 (0.78), 303 (0.39), 311 (0.02), 318 (0.79), 328 (0.12), 337 (0.03), 349 (0.12), 357 (0.42), 360 (0.31), 375 (0.33), 397 (−0.02), 407 (0.18), 407 (0.24), 411 (0.30), 433 (0.51), 437 (0.07), 460 (0.14), 486 (0.58), 500 (0.11), 509 (0.73), 513 (0.16), 516 (0.25), 551 (0.37), 571 (0.29), 615 (0.48), 627 (0.41), 652 (0.30), 680 (0.23), 724 (0.50), 737 (0.43), 758 (0.33), 786 (0.34), 854 (0.42), 857 (0.33), 882 (0.56), 893 (0.51), 914 (0.46), 941 (0.44), 945 (0.39), 950 (0.34), 981 (0.46), 982 (0.40), 997 (0.50), 1004 (0.53), 1027 (0.47), 1031 (0.48), 1077 (0.32), 1083 (0.32), 1109 (0.35), 1117 (0.33), 1127 (0.37), 1146 (0.35), 1156 (0.34), 1192 (0.35). Here q is in the reciprocal axes of the conventional cell.", "In DFT the crystal is stable at the wavevectors that were calculated, near the volume that zero-point motion gives it, and hasn't been tested elsewhere. It is stable throughout the zone in the learned potentials PET-OMAD, PET-MAD and PET-OMat, on structures that the potentials relaxed and DFT didn't. Left out are defects, melting and other changes of phase, and any anharmonicity beyond the modes' shift with strain."], "on_the_method": {"caveats": ["The wavevectors were chosen by the learned potentials PET-OMAD and PET-MAD, which give 8.3 and 6.8 × 10⁻⁶/K for the mean coefficient, on structures that the potentials relaxed and DFT didn't. In our tests on smaller cells such a set typically missed a denser one's mean coefficient by 1%, and one time in ten by 4%.", "For the middle third (458 cm⁻¹, 72% on O) those are 0.28 and 1.2, and for the highest (972 cm⁻¹, 53% on O) 0.42 and 0.6. In our test, a finer set of wavevectors typically moved such a parameter by under 0.1, but by up to 0.4, and a frequency by up to 6%."]}}, "run_times": {"this_calculation": ["PBEsol single point (26 atoms, 36 k-points): 6 s on 4 vCPUs (AMD EPYC).", "PBEsol single point, 173 runs: from 4 s (26 atoms, 96 k-points) to 51 s (52 atoms, 18 k-points) on 16 vCPUs, summing to 31 min.", "PBEsol relaxation (26 atoms, 36 k-points, 6 steps): 9 s on 16 vCPUs (AMD EPYC).", "The learned potential PET-OMAD, relaxation, and quasi-harmonic phonons in supercells (26-atom unit cell): 3.1 min on 4 vCPUs (AMD EPYC).", "The learned potential PET-MAD, relaxation, and quasi-harmonic phonons in supercells (26-atom unit cell): 5.9 min on 4 vCPUs (AMD EPYC).", "The learned potential PET-OMat, relaxation, and quasi-harmonic phonons in supercells (26-atom unit cell): 4.7 min on 4 vCPUs (AMD EPYC).", "Together these used 9.2 vCPU-hours."]}}